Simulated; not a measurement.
{"formula": "NaYb(BH4)4", "space_group": "C2/c", "property": "Bader charges", "method": {"name": "r²SCAN, with Bader's analysis of the density", "program": "our DFT code", "known_error": "In our tests on over 100 crystals, our DFT code's and VASP's mean charges of an element differed by 0.01 e in the median, and by about 0.3 e at most, in perchlorates, where our DFT code's match a calculation with all the electrons."}, "notes": ["A Bader charge is not an oxidation state: in a salt it's usually smaller, and in an alloy it also counts how the atoms share the space.", "Our own script averages the atoms' charges, and gives any maximum of the density on a bond between two like atoms of a non-metal or metalloid to those atoms.", "The values leave out spin–orbit coupling.", "The remaining notes are on the crystal's structure and ground state.", "r²SCAN binds trivalent Yb too weakly, by about 0.6 eV for each Yb atom beyond its usual error, and divalent YbCl₂ by 0.4, in our tests against measurement. It also puts Yb's filled 4f levels too high, which narrows the gap of a compound of divalent Yb or closes it.", "Beside the open 4f shell of trivalent Ce, Eu or Yb, the gap in r²SCAN usually opens at the 4f levels, and was 4 to 8 times too narrow in our tests on five oxides.", "With spin–orbit coupling a gap in r²SCAN is usually too narrow, so it needn't be nearer the real one than the gap without.", "r²SCAN can choose the wrong magnetic order, or give one to a crystal that really has none."], "caution": "The crystal's structure or ground state is in some doubt; see the notes after the results.", "structure": {"cell": {"a": 8.362, "b": 11.994, "c": 8.875, "beta": 90.49}, "sites": [["Na", "4a", 0, 0, 0], ["Yb", "4e", 0, 0.3521, 0.25], ["B", "8f", 0.0174, 0.2338, 0.4697], ["B", "8f", 0.2381, 0.4677, 0.2382], ["H", "8f", 0.011, 0.332, 0.9987], ["H", "8f", 0.0349, 0.1801, 0.5824], ["H", "8f", 0.0934, 0.2013, 0.1117], ["H", "8f", 0.1304, 0.494, 0.6585], ["H", "8f", 0.1397, 0.2342, 0.3928], ["H", "8f", 0.1421, 0.0226, 0.2697], ["H", "8f", 0.1881, 0.464, 0.3683], ["H", "8f", 0.2394, 0.1298, 0.8006]], "relaxed_in": "r²SCAN", "starting_structure": "a measured one from the Crystallography Open Database"}, "values": {"mean_charges_e": {"Na": 0.91, "Yb": 2.0, "B": 1.76, "H": -0.62}, "mean_basin_volumes_Å3": {"Na": 10.3, "Yb": 13.3, "B": 3.9, "H": 10.8}}, "ground_state": {"method": "r²SCAN", "program": "our DFT code", "energy_above_hull_meV_per_atom": 36, "magnetic_order": "ferromagnetic", "kind_of_order_is_decided_in_this_method": false}, "notes_on_the_results": {"notes": ["The basins leave out 4% of the cell, where the density is under 0.001 electrons per bohr³.", "The remaining notes are on the crystal's structure and ground state.", "The crystal's relaxation began in space group Cmcm with 44 atoms in the primitive cell, and didn't keep that symmetry.", "The magnetic order is undecided, since the lowest states are too close to rank with confidence.", "The gap depends on the order: in r²SCAN and on the same k-points, another state, with opposed spins and no net moment, has a gap that is 0.07 eV wider."]}, "run_times": {"this_property": ["Our DFT code, r²SCAN single point with Bader charges (88 atoms, 45 k-points, spin-polarised): 3.3 min on 16 vCPUs (AMD EPYC)."]}}